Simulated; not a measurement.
{"subject": "Segregation of Cu to the coincidence interface of Ir(111) with TiN(001)", "series": ["Guests at the coincidence interface of Ir(111) with TiN(001), in which the guest changes", "Cu at the interfaces of Ir (fcc), in which the other material or the faces that meet changes"], "method": "Plane-wave PAW r²SCAN, at a cutoff of 570 eV, with no spin–orbit coupling, zero-point energy or entropy. The periodic cell has 184 sites and one guest for every 1.02 nm² of the interface, 9.8 Å from its images. Its size is fixed, and its second interface, whose atoms are held, is 13.5 Å away across the Ir. The learned potential PET-MAD proposed forms at the interface from 47 starts. r²SCAN relaxed 11 of those forms, mostly the likeliest to be lowest. The perfect crystal, in a cell of 108 sites, was searched likewise. The starts had the guest both on sites and in holes, and an atom that it replaces goes to the perfect crystal. A guest beside a vacancy wasn't tried, and a large one may lie lower there. Nor was it tried on the sites of the TiN or inside that, where it may lie lower. Relaxations ran to 0.015 eV/Å, looser than the program's default, on 4 k-points with a Gaussian smearing of 0.25 eV. Each energy is a single point on 25 k-points, at a smearing of 0.15 eV, with a search for lower electronic states, extrapolated to no smearing. In those the program solves a few k-points and interpolates to the rest, which isn't its default, and the search's trials take a coarser mesh. The other cells' meshes are about as dense. The other methods are such single points on r²SCAN's lowest structures, scaled to their own volume of Ir: PBEsol (480 eV, lengths × 0.9959) and RPBE (480 eV, lengths × 1.011). Neighbours are an element's atoms up to 1.25 times as far as its nearest. A segregation energy is a form's energy less that of the guest's lowest form in the perfect crystal, so a negative one means that the interface binds it. Whether the guest would dissolve or precipitate isn't tested.", "known_errors": "In our tests on 6 cases at interfaces, twice the area moved the lowest segregation energy by 0.04 eV on average (8% of the mean size, and at most 0.11 eV), and the change in the work of separation by 0.07 eV on average (8% of the mean size, and at most 0.18 eV). Harder searches on other potentials found a form over 0.05 eV lower, in the bulk or at the interface, in none of 20 random cases, and on the faces in 4 of 20. None of those tests had a compound wire or SiO2. ", "lab_check": "Too few measurements could be compared to pass or fail our segregation energies at interfaces. Against the only one, a loosely measured enthalpy at Al's interface with Al₂O₃, r²SCAN bound the guest too weakly, by 57% of the measured size.", "clean_interface": {"method": "r²SCAN", "surface_cells_of_wire_and_partner": [16, 11], "angle_between_their_shortest_lattice_vectors_deg": 4.3, "wire_strain_percent": 0, "partner_principal_strains_percent": [3.6, 0.3], "wire_thickness_A": 13.5, "partner_thickness_A": 8.8, "wire_atoms_in_a_full_layer": 16, "wire_atoms_added_at_the_interface": 0, "wires_outer_layers": [{"atoms": 16, "spacing_from_the_partners_first_layer_A": 2.41}], "pairs_across_the_interface": {"Ir-N": {"shortest_A": 2.13, "within_2.54_A": {"pairs_per_nm2": 3.9, "mean_A": 2.17}}, "Ir-Ti": {"shortest_A": 2.52, "within_3.61_A": {"pairs_per_nm2": 42.0, "mean_A": 2.97}}}, "work_of_separation_J_m2": 2.15, "work_of_parting_one_layer_within_the_wire_J_m2": 4.03, "found_by": "learned potentials' searches over translations and the number of the wire's atoms, with the lowest forms relaxed in r²SCAN. The orientation and termination were chosen, and the interface was kept sharp."}, "in_the_perfect_crystal": [{"form": "in place of Ir", "r²SCAN": {"site_without_the_guest": {"neighbours": "12 Ir at a mean 2.72 Å", "Voronoi_volume_A3": 14.2}, "guest_to_neighbours_A": {"Ir": [2.71, 2.71, 2.71, 2.71, 2.71, 2.72, 2.72, 2.72, 2.72, 2.72, 2.72, 2.72]}, "guest_Voronoi_volume_A3": 14.2, "largest_move_of_the_host_A": 0.02, "guest_Bader_charge_e": 0.39, "guest_Hirshfeld_moment_muB": 0.0}, "PBEsol": {"guest_Hirshfeld_moment_muB": 0.0}, "RPBE": {"guest_Hirshfeld_moment_muB": 0.0}}], "at_the_interface": [{"form": "in place of Ir, 1.2 Å from the plane", "such_places_per_nm2": 0.98, "r²SCAN": {"site_without_the_guest": {"neighbours": "2 Ti at a mean 2.86 Å, 9 Ir at a mean 2.73 Å and 2 N at a mean 3.06 Å", "Voronoi_volume_A3": 14.7}, "guest_to_neighbours_A": {"Ir": [2.64, 2.65, 2.67, 2.69, 2.7, 2.71, 2.75, 2.76, 2.86], "Ti": [2.76, 3.18], "N": [2.82, 3.32]}, "guest_Voronoi_volume_A3": 14.7, "largest_move_of_the_host_A": 0.09, "guest_Bader_charge_e": 0.26, "guest_Hirshfeld_moment_muB": 0.0, "segregation_energy_eV": -0.35}, "PBEsol": {"guest_Hirshfeld_moment_muB": 0.0}, "RPBE": {"guest_Hirshfeld_moment_muB": 0.0}}, {"form": "in place of Ir, 1.2 Å from the plane", "such_places_per_nm2": 0.98, "r²SCAN": {"site_without_the_guest": {"neighbours": "2 Ti at a mean 2.84 Å, 9 Ir at a mean 2.72 Å and 2 N at a mean 3.08 Å", "Voronoi_volume_A3": 14.6}, "guest_to_neighbours_A": {"Ir": [2.64, 2.67, 2.67, 2.68, 2.7, 2.71, 2.72, 2.73, 2.86], "Ti": [2.77, 3.1], "N": [2.82, 3.3]}, "guest_Voronoi_volume_A3": 14.7, "largest_move_of_the_host_A": 0.1, "guest_Bader_charge_e": 0.26, "guest_Hirshfeld_moment_muB": 0.0, "segregation_energy_eV": -0.33}}, {"form": "in place of Ir, 3.5 Å from the plane", "such_places_per_nm2": 0.98, "r²SCAN": {"site_without_the_guest": {"neighbours": "12 Ir at a mean 2.71 Å", "Voronoi_volume_A3": 14.1}, "guest_to_neighbours_A": {"Ir": [2.63, 2.65, 2.66, 2.66, 2.67, 2.72, 2.72, 2.72, 2.73, 2.75, 2.76, 2.76]}, "guest_Voronoi_volume_A3": 13.9, "largest_move_of_the_host_A": 0.08, "guest_Bader_charge_e": 0.39, "guest_Hirshfeld_moment_muB": 0.0, "segregation_energy_eV": -0.32}}, {"form": "in place of Ir, 1.0 Å from the plane", "such_places_per_nm2": 0.98, "r²SCAN": {"site_without_the_guest": {"neighbours": "1 N at a mean 2.21 Å, 3 Ti at a mean 2.94 Å and 9 Ir at a mean 2.80 Å", "Voronoi_volume_A3": 14.4}, "guest_to_neighbours_A": {"N": [2.61], "Ir": [2.69, 2.69, 2.69, 2.7, 2.73, 2.74, 2.75, 2.75, 2.79], "Ti": [2.83, 3.06, 3.42]}, "guest_Voronoi_volume_A3": 14.7, "largest_move_of_the_host_A": 0.14, "guest_Bader_charge_e": 0.31, "guest_Hirshfeld_moment_muB": 0.0, "segregation_energy_eV": -0.29}}, {"form": "in place of Ir, 3.5 Å from the plane", "such_places_per_nm2": 0.98, "r²SCAN": {"site_without_the_guest": {"neighbours": "12 Ir at a mean 2.71 Å", "Voronoi_volume_A3": 14.1}, "guest_to_neighbours_A": {"Ir": [2.65, 2.66, 2.67, 2.68, 2.69, 2.71, 2.72, 2.73, 2.73, 2.74, 2.74, 2.75]}, "guest_Voronoi_volume_A3": 14.0, "largest_move_of_the_host_A": 0.05, "guest_Bader_charge_e": 0.39, "guest_Hirshfeld_moment_muB": 0.0, "segregation_energy_eV": -0.28}}, {"form": "in place of Ir, 3.5 Å from the plane", "such_places_per_nm2": 0.98, "r²SCAN": {"site_without_the_guest": {"neighbours": "12 Ir at a mean 2.71 Å", "Voronoi_volume_A3": 14.1}, "guest_to_neighbours_A": {"Ir": [2.63, 2.65, 2.67, 2.69, 2.69, 2.69, 2.71, 2.72, 2.72, 2.74, 2.75, 2.76]}, "guest_Voronoi_volume_A3": 13.9, "largest_move_of_the_host_A": 0.08, "guest_Bader_charge_e": 0.39, "guest_Hirshfeld_moment_muB": 0.0, "segregation_energy_eV": -0.28}}, {"form": "in place of Ir, 3.5 Å from the plane (the tightest site)", "such_places_per_nm2": 0.98, "r²SCAN": {"site_without_the_guest": {"neighbours": "12 Ir at a mean 2.71 Å", "Voronoi_volume_A3": 14.1}, "guest_to_neighbours_A": {"Ir": [2.62, 2.65, 2.66, 2.68, 2.68, 2.71, 2.72, 2.72, 2.74, 2.75, 2.76, 2.76]}, "guest_Voronoi_volume_A3": 14.0, "largest_move_of_the_host_A": 0.08, "guest_Bader_charge_e": 0.39, "guest_Hirshfeld_moment_muB": 0.0, "segregation_energy_eV": -0.26}}, {"form": "in place of Ir, 3.3 Å from the plane (the roomiest site)", "such_places_per_nm2": 0.98, "r²SCAN": {"site_without_the_guest": {"neighbours": "12 Ir at a mean 2.76 Å", "Voronoi_volume_A3": 14.8}, "guest_to_neighbours_A": {"Ir": [2.64, 2.67, 2.68, 2.72, 2.72, 2.74, 2.76, 2.79, 2.8, 2.81, 2.9, 2.92]}, "guest_Voronoi_volume_A3": 14.9, "largest_move_of_the_host_A": 0.06, "guest_Bader_charge_e": 0.39, "guest_Hirshfeld_moment_muB": 0.0, "segregation_energy_eV": -0.09}}], "lowest_form": {"segregation_energy_eV": {"r²SCAN": -0.35, "PBEsol": -0.43, "RPBE": -0.39}, "agreement": "The methods agree on the sign. In r²SCAN, PBEsol and RPBE the interface binds the guest. They span 0.08 eV, or 19% of the largest."}, "cohesion": {"method": "The cell is parted between its two materials by 13 Å of vacuum, with a dipole correction, and relaxed. The change in the work of separation is the guest's energy on the faces less that in its lowest form at the interface (Rice and Wang's measure), so a positive one strengthens it and a negative one embrittles it. This is ideal brittle parting, with no plasticity, and it matters only as far as the guest gathers there. r²SCAN relaxed 7 of the potential's forms on the faces. The two materials stay joined at the cell's second interface.", "lab_check": "This sort missed its lab check, of the sign of a guest's effect on adhesion. With the guest in the lowest form that counted on either face, r²SCAN (in some cases r²SCAN+rVV10) had the right sign in 12 of 13 cases where it lowers a measured adhesion, and in 6 of 11 where it raises one (3 of 11 before we found values on oxides' faces unsound, and stopped counting them). With the guest kept on the wire's face those were 9 of 13 and 9 of 11. Most of the measurements are loose, and a bare face can be far more reactive than a real one.", "doubts": ["Some of these results are doubtful; see the notes after them."], "with_the_guest_on_the_face_of_the_wire": {"form": "in place of Ir, in the outermost plane of the face of Ir", "r²SCAN": {"site_without_the_guest": {"neighbours": "9 Ir at a mean 2.71 Å"}, "guest_to_neighbours_A": {"Ir": [2.73, 2.73, 2.73, 2.74, 2.74, 2.74, 2.74, 2.74, 2.74]}, "largest_move_of_the_host_A": 0.03, "guest_Bader_charge_e": 0.32, "guest_Hirshfeld_moment_muB": 0.0, "change_in_work_function_eV": -0.03, "segregation_energy_eV": -0.39}, "PBEsol": {"guest_Hirshfeld_moment_muB": 0.0}, "RPBE": {"guest_Hirshfeld_moment_muB": 0.0}, "change_in_work_of_separation_eV_per_guest": {"r²SCAN": -0.04, "PBEsol": 0.01, "RPBE": -0.03}, "at_this_coverage": {"r²SCAN": {"J_m2": -0.01, "percent_of_the_clean_work": -0.3}}, "agreement": "In r²SCAN, PBEsol and RPBE the value is within 0.05 eV of zero."}, "with_the_guest_on_the_face_of_the_other_material": {"form": "added, 1.8 Å beyond the outermost plane of the face of TiN", "r²SCAN": {"guest_to_neighbours_A": {"N": [1.92], "Ti": [2.63, 2.73, 3.22]}, "largest_move_of_the_host_A": 0.13, "guest_Bader_charge_e": -0.15, "guest_Hirshfeld_moment_muB": 0.45, "change_in_work_function_eV": 0.58, "segregation_energy_eV": 1.7}, "PBEsol": {"guest_Hirshfeld_moment_muB": 0.0}, "RPBE": {"guest_Hirshfeld_moment_muB": 0.0}, "change_in_work_of_separation_eV_per_guest": {"r²SCAN": 2.05, "PBEsol": 2.09, "RPBE": 1.78}, "at_this_coverage": {"r²SCAN": {"J_m2": 0.32, "percent_of_the_clean_work": 14.9}}, "agreement": "The methods agree on the sign. In r²SCAN, PBEsol and RPBE it raises the work of this parting, which isn't the easiest. They span 0.31 eV, or 15% of the largest."}, "notes_on_the_results": {"doubts": ["In r²SCAN, on the faces, the final single point has forces of up to 0.27 eV/Å, so the form may lie somewhat lower."]}}, "structure": {"about": "The lowest form at the interface, relaxed in r²SCAN, in Å, from the guest outwards. The interface is normal to z.", "cell": [[-2.719, 9.418, 0.0], [-10.875, 0.0, 0.0], [0.257, 1.397, 22.301]], "atoms": "Cu 0.00 0.00 0.00; Ir -0.02 -1.54 -2.15; Ir -1.38 0.83 -2.10; Ir -1.30 2.31 0.30; Ir 2.69 0.02 -0.05; Ir 1.37 -2.32 0.00; Ir 1.32 0.84 -2.21; Ir -1.42 -2.33 0.39; Ir 1.37 2.39 -0.01; Ti -1.16 -0.03 2.50; N 0.93 -0.49 2.62; Ir -2.84 0.02 0.31; Ti 1.41 1.53 2.40; N -0.83 2.09 2.44; Ti 0.57 -2.61 2.40; N -1.54 -2.20 2.51; Ir -2.72 -1.51 -2.04; Ir 2.68 -1.51 -2.24; Ir -0.03 3.18 -2.16; Ti 3.08 -1.02 2.27; N -3.26 0.36 2.48; N 3.41 1.23 2.68; Ir -1.35 -3.87 -2.04; Ti -2.97 2.53 2.40; Ir -1.38 -0.74 -4.34; Ir 1.31 -0.74 -4.40; Ir -2.71 3.18 -2.03; Ir 4.03 -2.31 -0.03; Ir 1.33 -3.90 -2.17; Ir -0.05 1.62 -4.38; Ir -4.09 0.83 -2.14; Ir 4.05 0.82 -2.25; Ir 4.06 2.39 -0.03; N -1.18 -0.05 4.57; Ir 2.70 3.17 -2.24; Ti 0.97 -0.51 4.61; Ti -3.71 -1.73 2.44; Ir -4.14 2.36 0.05; Ir -4.18 -2.35 0.01; Ti -0.36 4.16 2.42; N 2.70 -3.06 2.69; N 1.68 3.82 2.70; N 1.31 1.65 4.58; Ti -0.81 2.09 4.58; N 0.56 -2.63 4.58; Ti -1.55 -2.19 4.60; Ir 5.35 0.03 0.00; Ir -0.03 -3.10 -4.37; Ti -1.98 -4.35 2.43; Ir -2.73 1.62 -4.35; Ir 2.74 -4.66 0.00; Ir 2.69 1.61 -4.42; Ir -2.74 4.70 0.38; Ir -2.80 -4.70 0.02; Ti 3.76 3.49 2.28; N 3.04 -0.92 4.67; Ti -3.30 0.37 4.62; N -2.55 4.67 2.50; Ti 3.41 1.24 4.64; N 5.13 -1.38 2.71; Ir -2.72 -3.09 -4.33; N -2.91 2.52 4.59; Ir -4.08 -0.73 -4.35; Ir 2.67 -3.10 -4.40; Ir 4.05 -3.88 -2.24; Ti -5.45 0.95 2.42; Ir 4.06 -0.75 -4.42; Ir 5.41 -1.53 -2.22; Ir -4.10 -3.88 -2.20; Ir -1.40 3.96 -4.37; Ir 1.31 3.96 -4.40; N -3.65 -1.76 4.62; Ti 2.69 -3.09 4.60; Ti 1.73 3.77 4.62; N -0.43 4.22 4.57; N -4.04 -3.89 2.74; Ti 4.77 -3.47 2.24; N -5.06 3.02 2.71; N -1.92 -4.31 4.66; Ir -0.03 0.05 -6.65; Ir -5.45 3.19 -2.20; Ti -1.16 -0.01 6.68; N 0.93 -0.49 6.76; N 3.76 3.37 4.73; Ti 5.11 -1.30 4.64; Ti 1.30 1.60 6.71; Ti -2.56 4.68 4.59; N -0.81 2.09 6.71; Ir -1.37 -2.31 -6.60; Ir 2.67 0.04 -6.61; Ir -2.72 0.05 -6.59; N -5.37 0.81 4.61; Ir -4.08 3.97 -4.33; Ir 1.33 -2.31 -6.64; Ir 1.31 2.40 -6.62; Ir -5.44 1.62 -4.38; Ir 5.43 -4.69 -0.02; Ir 4.06 3.97 -4.40; Ir -1.39 2.40 -6.66; Ti 0.55 -2.57 6.72; N -1.53 -2.18 6.74; Ti -4.02 -3.86 4.68; Ti -5.03 2.94 4.68; Ti 3.03 -0.94 6.80; N -3.26 0.39 6.75; N 4.76 -3.49 4.73; Ir 5.42 -3.10 -4.41; N 3.39 1.21 6.81; Ti -2.90 2.51 6.72; Ti -3.62 -1.72 6.75; N 2.67 -3.05 6.77; Ti -0.43 4.19 6.68; N 1.68 3.80 6.78; Ir -4.08 -2.31 -6.56; Ir 4.03 -2.32 -6.60; Ir -4.07 2.40 -6.55; Ir 4.05 2.39 -6.59; Ir -0.01 -4.66 -6.63; Ir -2.71 -4.66 -6.55; Ir -5.45 0.04 -6.58; Ti 3.77 3.38 6.89; Ir 2.68 -4.67 -6.64; N -2.54 4.65 6.72; N 5.12 -1.34 6.82; Ti -5.39 0.81 6.76; N -4.01 -3.92 6.86; N 1.25 1.66 8.65; N -1.15 0.00 8.84; Ir -0.03 -1.53 -8.84; N -5.01 2.96 6.84; Ir 1.34 0.86 -8.85; Ti 4.77 -3.47 6.83; Ti 0.90 -0.47 8.99; N 0.58 -2.63 8.66; Ir -1.40 0.81 -8.92; Ti -0.79 2.16 8.91; Ir -2.74 -1.51 -8.77; Ir 2.70 -1.51 -8.82; Ti -1.43 -2.19 8.98; Ir -0.01 3.20 -8.88; N 3.02 -0.99 8.89; Ti -3.19 0.28 8.95; N -0.44 4.22 8.61; N -3.62 -1.74 8.75; Ti 3.28 1.23 9.00; N -2.88 2.55 8.86; Ti -4.64 5.07 6.82; Ir 4.06 0.83 -8.76; Ir -4.09 0.85 -8.75; Ir 5.39 -4.67 -6.59; Ir -1.40 -3.89 -8.82; Ir 2.69 3.17 -8.82; Ir 1.35 -3.88 -8.86; Ti 1.57 3.71 8.91; Ti 2.62 -3.14 8.91; Ir -2.77 3.17 -8.91; N 3.68 3.28 8.95; N -5.35 0.80 8.75; Ti -2.45 4.71 8.91; Ir -4.09 -3.89 -8.71; Ti 5.08 -1.19 8.98; Ir 5.43 -1.54 -8.73; Ir 4.04 -3.87 -8.85; Ti -4.05 -3.70 8.98; Ti -4.91 2.78 8.95; N 4.73 -3.55 8.91; Ir -5.44 3.19 -8.73; Ir -1.09 0.64 11.05; Ir 1.40 -0.72 -11.02; Ir 0.04 1.64 -11.04; N -4.56 5.17 8.93; Ir -0.02 -3.07 -11.03; Ir 2.97 -1.63 11.03; Ir -2.46 3.01 11.01; Ir -4.09 -0.74 -10.92; Ir 4.10 -0.73 -10.97; Ir -2.76 -3.08 -10.98; Ir -1.37 4.01 -11.04; Ir 3.03 3.03 11.03; Ir -5.44 1.62 -10.89; Ir 4.32 -4.01 10.98; Ir 5.46 -3.08 -10.92; Ir -3.88 5.38 11.05; Ir -6.79 3.98 -10.88"}, "run_times": ["relaxations with the learned potential PET-MAD, which propose the guest's sites, 3 runs (108 to 184 atoms): 156 to 455 s each on 16 vCPUs (AMD EPYC, Intel Xeon).", "r²SCAN relaxation, 3 runs (108 to 109 atoms): 135 to 273 s each on 8 vCPUs (AMD EPYC).", "r²SCAN single point, with a search for lower electronic states, in the DFT code, 9 runs (108 to 184 atoms): 302 to 3,952 s each on 16 vCPUs (AMD EPYC, Intel Xeon, Intel Xeon 6975P-C).", "r²SCAN single point, with a search for lower electronic states, in the DFT code, 3 runs (108 to 184 atoms): 42 to 91 s each on one H200.", "PBEsol stresses of the perfect crystal, for its lattice, in the DFT code (1 atoms): 5 s on 16 vCPUs (AMD EPYC).", "PBEsol single point, with a search for lower electronic states, in the DFT code (108 atoms): 203 s on 16 vCPUs (AMD EPYC).", "PBEsol single point, with a search for lower electronic states, in the DFT code, 3 runs (108 to 184 atoms): 21 to 39 s each on one H200.", "RPBE stresses of the perfect crystal, for its lattice, in the DFT code (1 atoms): 5 s on 16 vCPUs (AMD EPYC).", "RPBE single point, with a search for lower electronic states, in the DFT code (108 atoms): 273 s on 16 vCPUs (Intel Xeon).", "RPBE single point, with a search for lower electronic states, in the DFT code, 3 runs (108 to 184 atoms): 22 to 41 s each on one H200.", "r²SCAN relaxation, 2 runs (184 atoms): 15 to 22 s each on one H200.", "r²SCAN relaxation, 16 runs (184 to 185 atoms): 322 to 1,021 s each on 16 vCPUs (AMD EPYC, Intel Xeon, Intel Xeon 6975P-C, Intel Xeon Platinum 8488C).", "PBEsol single point, with a search for lower electronic states, in the DFT code, 3 runs (184 to 185 atoms): 44 to 49 s each on one H100.", "RPBE single point, with a search for lower electronic states, in the DFT code, 3 runs (184 to 185 atoms): 42 to 55 s each on one H100.", "r²SCAN relaxation, 4 runs (184 to 185 atoms): 24 to 40 s each on one H100.", "r²SCAN single point, with a search for lower electronic states, in the DFT code, 3 runs (184 to 185 atoms): 109 to 264 s each on one H100."]}